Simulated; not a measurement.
{"subject": "Segregation of Ta in place of Si to the (112)[1-10] symmetric tilt boundary of WSi2 (C11b)", "series": ["Guests in place of Si at the (112)[1-10] symmetric tilt boundary of WSi2 (C11b), in which the guest changes", "Ta in place of Si at the grain boundaries of WSi2 (C11b), in which the boundary changes"], "method": "Plane-wave PAW r²SCAN, at a cutoff of 330 eV, with no spin–orbit coupling, zero-point energy or entropy. The periodic cell has 168 sites and one guest for every 0.82 nm² of the boundary, 9.1 Å from its images. Its size is fixed, and its second boundary, whose atoms are held, is 14.1 Å away. The learned potential PET-MAD proposed forms at the boundary from 36 starts. r²SCAN relaxed 4 of those forms, mostly the likeliest to be lowest. The perfect crystal, in a cell of 81 sites, was searched likewise. Throughout, the perfect crystal included, the guest replaces one Si atom. It may prefer another sort of site, which isn't compared here. A guest beside a vacancy wasn't tried, and a large one may lie lower there. Relaxations ran to 0.015 eV/Å, looser than the program's default, on 5 k-points with a Gaussian smearing of 0.25 eV. Each energy is a single point on 24 k-points, at a smearing of 0.15 eV, with a search for lower electronic states, extrapolated to no smearing. In those the program solves a few k-points and interpolates to the rest, which isn't its default, and the search's trials take a coarser mesh. The other cells' meshes are about as dense. The other methods are such single points on r²SCAN's lowest structures, scaled to their own volume of WSi2: PBEsol (330 eV, lengths × 0.9988) and RPBE (330 eV, lengths × 1.011). Neighbours are an element's atoms up to 1.25 times as far as its nearest. A Bader charge is left out where the program warned that the basins are ill-defined. A segregation energy is a form's energy less that of the guest's lowest form in the perfect crystal, so a negative one means that the boundary binds it. Whether the guest would dissolve or precipitate isn't tested.", "known_errors": "In our tests on 6 cases in conducting compounds, twice the area moved the lowest segregation energy by 0.03 eV on average (3% of the mean size, and at most 0.05 eV), and the change in the work of separation by 0.02 eV on average (2% of the mean size, and at most 0.03 eV). Harder searches on other potentials found a form over 0.05 eV lower, in the bulk or at the boundary, in 1 of 20 random cases, and on the faces in 1 of 20. The wider cells were of NiAl, RuAl and TiN, the searches were in those, ZrN and TaN, and neither had a silicide or an antisite. In MoSi2 and WSi2 a defect's energy can converge slowly with the cell's size. So a weak binding's sign may differ at a lower coverage. For Si sites at this twin the two cells' errors mostly cancel, so the perfect crystal's usual cell is kept. ", "lab_check": "Too few measurements could be compared to pass or fail our segregation energies in conducting compounds. Against the only one, a loosely measured free energy in NiAl, r²SCAN bound the guest too strongly, by 438% of the measured size.", "clean_boundary": {"method": "r²SCAN", "crystal": "C11b", "disorientation_deg": 60.27, "energy_J_m2": 1.663, "excess_volume_A": 0.39, "work_of_separation_J_m2": 3.43, "roomiest_hole_radius_A": 2.3, "roomiest_hole_radius_in_the_bulk_A": 1.74, "repeat_in_coincidence_cells": 1, "found_by": "A search of 8,055 trials on interatomic potentials, ranked by the learned PET-MAD, varied the grains' slide, the boundary's number of atoms and its repeat, at the crystal's composition. r²SCAN relaxed the lowest candidates, and this is the lowest of those that ended soundly, or the simplest that ties with it. Another form lies within 3% of its energy."}, "in_the_perfect_crystal": [{"form": "in place of Si", "r²SCAN": {"site_without_the_guest": {"neighbours": "9 Si at a mean 2.88 Å and 5 W at a mean 2.61 Å", "Voronoi_volume_A3": 13.4}, "guest_to_neighbours_A": {"Si": [2.63, 2.68, 2.68, 2.68, 2.68, 3.19, 3.19, 3.19, 3.19], "W": [2.64, 2.67, 2.67, 2.67, 2.67]}, "guest_Voronoi_volume_A3": 14.2, "largest_move_of_the_host_A": 0.06, "guest_Bader_charge_e": 1.07}}], "at_the_boundary": [{"form": "in place of Si, on the plane", "such_places_per_nm2": 9.75, "r²SCAN": {"site_without_the_guest": {"neighbours": "4 Si at a mean 2.47 Å and 4 W at a mean 2.62 Å", "Voronoi_volume_A3": 14.0}, "guest_off_that_site_A": 1.35, "guest_to_neighbours_A": {"Si": [2.57, 2.71, 2.71, 2.71, 2.71], "W": [2.73, 2.73, 2.98, 2.98]}, "guest_Voronoi_volume_A3": 17.5, "largest_move_of_the_host_A": 2.12, "guest_Bader_charge_e": 1.12, "segregation_energy_eV": -2.39}}, {"form": "in place of Si, 2.8 Å from the plane", "such_places_per_nm2": 9.75, "r²SCAN": {"site_without_the_guest": {"neighbours": "5 W at a mean 2.64 Å and 9 Si at a mean 2.86 Å", "Voronoi_volume_A3": 13.7}, "guest_to_neighbours_A": {"Si": [2.6, 2.64, 2.71, 2.71, 2.81, 2.81, 2.89], "W": [2.67, 2.69, 2.7, 2.7, 2.9]}, "guest_Voronoi_volume_A3": 14.4, "largest_move_of_the_host_A": 0.18, "guest_Bader_charge_e": 1.0, "segregation_energy_eV": -1.01}}, {"form": "in place of Si, 1.3 Å from the plane (the roomiest site)", "such_places_per_nm2": 9.75, "r²SCAN": {"site_without_the_guest": {"neighbours": "5 W at a mean 2.66 Å and 5 Si at a mean 2.65 Å", "Voronoi_volume_A3": 14.6}, "guest_to_neighbours_A": {"W": [2.66, 2.68, 2.7, 2.7, 2.81], "Si": [2.66, 2.69, 2.69, 2.74, 2.75]}, "guest_Voronoi_volume_A3": 15.5, "largest_move_of_the_host_A": 0.1, "guest_Bader_charge_e": 0.96, "segregation_energy_eV": -0.85}}, {"form": "in place of Si, 3.6 Å from the plane (the tightest site)", "such_places_per_nm2": 9.75, "r²SCAN": {"site_without_the_guest": {"neighbours": "5 Si at a mean 2.57 Å and 5 W at a mean 2.60 Å", "Voronoi_volume_A3": 13.0}, "guest_to_neighbours_A": {"Si": [2.54, 2.59, 2.65, 2.69, 2.69, 3.0, 3.0], "W": [2.56, 2.65, 2.68, 2.68, 2.82]}, "guest_Voronoi_volume_A3": 13.8, "largest_move_of_the_host_A": 0.16, "segregation_energy_eV": -0.32}}], "lowest_form": {"segregation_energy_eV": {"r²SCAN": -2.39, "PBEsol": -2.44, "RPBE": -2.29}, "agreement": "The methods agree on the sign. In r²SCAN, PBEsol and RPBE the boundary binds the guest. They span 0.15 eV, or 6% of the largest."}, "cohesion": {"method": "The cell is parted at the weakest cut that was found for the clean boundary (others may be as weak) by 13 Å of vacuum, with a dipole correction, and relaxed. The change in the work of separation is the guest's energy on the faces less that in its lowest form at the boundary (Rice and Wang's measure), so a positive one strengthens it and a negative one embrittles it. This is ideal brittle parting, with no plasticity, and it matters only as far as the guest gathers there. r²SCAN relaxed 2 of the potential's forms on the faces.", "lab_check": "Too few measurements could be compared to pass or fail our changes to cohesion in conducting compounds. r²SCAN had the right sign for 0 of 2 guests that mechanical tests find to strengthen NiAl's boundaries, or for 2 of 2 with the guest left where the cut finds it. No other compound was checked.", "with_the_guest_in_its_lowest_form_on_or_just_under_either_face": {"form": "in place of Si, 1.8 Å beneath the outermost plane of a face that ends in Si", "r²SCAN": {"site_without_the_guest": {"neighbours": "5 W at a mean 2.62 Å and 4 Si at a mean 2.61 Å", "Voronoi_volume_A3": 15.5}, "guest_to_neighbours_A": {"W": [2.57, 2.68, 2.73, 2.73, 2.9], "Si": [2.62, 2.62, 2.73, 2.78, 3.25, 3.25]}, "guest_Voronoi_volume_A3": 17.4, "largest_move_of_the_host_A": 0.21, "guest_Bader_charge_e": 1.09, "change_in_work_function_eV": -0.07, "segregation_energy_eV": -1.98}, "change_in_work_of_separation_eV_per_guest": {"r²SCAN": 0.41, "PBEsol": 0.52, "RPBE": 0.49}, "at_this_coverage": {"r²SCAN": {"J_m2": 0.08, "percent_of_the_clean_work": 2.3}}, "agreement": "The methods agree on the sign. In r²SCAN, PBEsol and RPBE it raises the work of separation of the boundary. They span 0.11 eV, or 21% of the largest."}, "with_the_guest_left_where_that_cut_finds_it": {"form": "in place of Si, 0.9 Å beneath the outermost plane of a face that ends in Si, though open to the vacuum", "r²SCAN": {"site_without_the_guest": {"neighbours": "4 Si at a mean 2.50 Å and 4 W at a mean 2.62 Å", "Voronoi_volume_A3": 15.7}, "guest_off_that_site_A": 0.71, "guest_to_neighbours_A": {"Si": [2.59, 2.65, 2.65, 2.66, 3.05], "W": [2.67, 2.78, 2.78, 3.21]}, "largest_move_of_the_host_A": 0.32, "guest_Bader_charge_e": 0.98, "change_in_work_function_eV": 0.02, "segregation_energy_eV": -1.87}, "change_in_work_of_separation_eV_per_guest": {"r²SCAN": 0.52, "PBEsol": 0.53, "RPBE": 0.53}, "at_this_coverage": {"r²SCAN": {"J_m2": 0.1, "percent_of_the_clean_work": 3.0}}, "agreement": "The methods agree on the sign. In r²SCAN, PBEsol and RPBE it raises the work of this parting, which isn't the easiest. They span 0.01 eV, or 2% of the largest."}}, "structure": {"about": "The lowest form at the boundary, relaxed in r²SCAN, in Å, from the guest outwards. The boundary is normal to z.", "cell": [[9.084, 0.0, 0.0], [4.542, 9.029, 0.0], [0.0, 0.0, 28.266]], "atoms": "Ta 0.00 0.00 0.00; Si 0.00 -2.57 0.00; Si -2.25 0.47 -1.42; Si -2.25 0.47 1.42; Si 2.26 0.47 -1.42; Si 2.26 0.47 1.42; W 0.00 1.58 -2.22; W 0.00 1.58 2.22; W -2.39 -1.79 0.00; W 2.39 -1.79 0.00; Si 0.00 -0.69 -3.42; Si 0.00 -0.69 3.42; W -2.24 2.74 0.00; W 2.25 2.74 0.00; W 0.00 -3.02 -2.27; W 0.00 -3.02 2.27; Si 0.00 3.76 -1.12; Si 0.00 3.76 1.13; Si -2.26 -1.81 -2.78; Si -2.26 -1.82 2.78; Si 2.26 -1.82 -2.78; Si 2.26 -1.82 2.78; Si -2.27 2.69 -2.78; Si -2.27 2.69 2.78; Si 2.28 2.69 -2.78; Si 2.28 2.69 2.78; W -2.27 0.43 -4.11; W -2.27 0.43 4.11; W 2.27 0.43 -4.11; W 2.27 0.43 4.11; Si -4.54 -0.75 -1.14; Si -4.54 -0.75 1.15; Si -2.31 -4.02 -1.37; Si -2.31 -4.02 1.37; Si 2.32 -4.02 1.37; Si 2.32 -4.02 -1.37; Si 0.00 1.52 -4.79; Si 0.00 1.52 4.80; Si 0.00 3.80 -3.57; Si 0.00 3.80 3.57; W 4.54 1.54 -2.24; W 4.54 1.54 2.24; Si 0.00 -2.97 -4.84; Si 0.00 -2.97 4.85; Si -4.54 -0.72 -3.58; Si -4.54 -0.72 3.58; W -4.54 -2.96 -2.23; W -4.54 -2.96 2.23; Si 4.54 3.72 1.13; Si 4.54 3.72 -1.13; W 0.00 -0.71 -6.10; W 0.00 -0.71 6.10; Si -2.27 -1.82 -5.43; Si -2.27 -1.82 5.43; Si 2.27 -1.82 -5.43; Si 2.27 -1.82 5.43; W -2.27 -4.08 -4.12; W -2.27 -4.08 4.12; W 2.27 -4.08 -4.12; W 2.27 -4.08 4.12; Si -2.27 2.69 -5.43; Si -2.27 2.69 5.43; Si 2.28 2.69 -5.43; Si 2.28 2.69 5.43; Si 4.54 1.54 -4.78; Si 4.54 1.54 4.78; Si 4.54 3.81 -3.56; Si 4.54 3.81 3.56; Si -2.27 0.40 -6.74; Si -2.27 0.40 6.74; Si 2.27 0.40 -6.74; Si 2.27 0.40 6.74; W 0.00 3.80 -6.11; W 0.00 3.80 6.11; Si -4.54 -2.97 -4.78; Si -4.54 -2.97 4.78; Si 0.00 1.54 -7.42; Si 0.00 1.54 7.42; W -4.54 -0.72 -6.12; W -4.54 -0.72 6.12; Si 0.00 -2.97 -7.44; Si 0.00 -2.97 7.44; Si -2.27 -4.11 -6.73; Si -2.27 -4.11 6.73; Si 2.27 -4.11 -6.73; Si 2.27 -4.11 6.73; W 4.54 3.80 -6.12; W 4.54 3.80 6.12; W -2.27 -1.85 -8.03; W -2.27 -1.85 8.04; W 2.27 -1.85 -8.03; W 2.27 -1.85 8.04; Si 0.00 -0.74 -8.71; Si 0.00 -0.74 8.71; W -2.27 2.66 -8.03; W 2.27 2.66 -8.03; W -2.27 2.66 8.04; W 2.27 2.66 8.04; Si 4.54 1.54 -7.43; Si 4.54 1.54 7.43; Si -4.54 -2.97 -7.42; Si -4.54 -2.97 7.42; Si 0.00 3.78 -8.72; Si 0.00 3.78 8.72; Si -2.27 0.40 -9.38; Si -2.27 0.40 9.38; Si 2.27 0.40 -9.38; Si 2.27 0.40 9.38; Si -4.54 -0.74 -8.72; Si -4.54 -0.74 8.72; W 0.00 1.52 -10.04; W 0.00 1.52 10.04; W 0.00 -2.99 -10.04; W 0.00 -2.99 10.04; Si -2.27 -4.11 -9.38; Si -2.27 -4.11 9.38; Si 2.27 -4.11 -9.38; Si 2.27 -4.11 9.38; Si 4.54 3.78 -8.72; Si 4.54 3.78 8.72; Si -2.27 -1.85 -10.58; Si 2.27 -1.85 -10.58; Si -2.27 -1.85 10.58; Si 2.27 -1.85 10.58; W 4.54 1.52 -10.04; W 4.54 1.52 10.04; Si -2.27 2.66 -10.58; Si 2.27 2.66 -10.58; Si -2.27 2.66 10.58; Si 2.27 2.66 10.58; Si 0.00 -0.74 -11.37; Si 0.00 -0.74 11.37; W -4.54 -2.99 -10.04; W -4.54 -2.99 10.04; Si 0.00 3.77 -11.37; Si 0.00 3.77 11.38; W -2.27 0.39 -11.92; W 2.27 0.39 -11.92; W -2.27 0.39 11.92; W 2.27 0.39 11.92; Si -4.54 -0.74 -11.38; Si -4.54 -0.74 11.38; Si 4.54 3.77 -11.37; Si 4.54 3.77 11.38; W -2.27 -4.12 -11.92; W -2.27 -4.12 11.92; W 2.27 -4.12 -11.92; W 2.27 -4.12 11.92; Si 0.00 1.43 -12.79; Si 0.00 1.43 12.79; Si 0.00 -3.08 -12.79; Si 0.00 -3.08 12.79; Si -2.27 -1.81 -13.01; Si 2.27 -1.81 -13.01; Si -2.27 -1.81 13.01; Si 2.27 -1.81 13.01; Si -2.27 2.71 -13.01; Si 2.27 2.71 -13.01; Si -2.27 2.71 13.01; Si 2.27 2.71 13.01; Si 4.54 1.43 -12.79; Si 4.54 1.43 12.79; Si -4.54 -3.08 -12.79; Si -4.54 -3.08 12.79; W 0.00 -0.78 -14.13; W 0.00 3.73 -14.13; W -4.54 -0.78 -14.13; W 4.54 3.73 -14.13"}, "run_times": ["relaxations with the learned potential PET-MAD, which propose the guest's sites, 3 runs (81 to 168 atoms): 41 to 224 s each on 16 vCPUs (AMD EPYC).", "r²SCAN relaxation, 12 runs (81 to 168 atoms): 48 to 731 s each on 8 vCPUs (AMD EPYC, Intel Xeon).", "r²SCAN single point, with a search for lower electronic states, in the DFT code, 2 runs (81 atoms): 164 to 256 s each on 8 vCPUs (AMD EPYC).", "PBEsol stresses of the perfect crystal, for its lattice, in the DFT code (3 atoms): 22 s on 16 vCPUs (AMD EPYC).", "PBEsol single point, with a search for lower electronic states, in the DFT code, 2 runs (81 atoms): 115 to 122 s each on 8 vCPUs (AMD EPYC, Intel Xeon).", "RPBE stresses of the perfect crystal, for its lattice, in the DFT code (3 atoms): 25 s on 16 vCPUs (AMD EPYC).", "RPBE single point, with a search for lower electronic states, in the DFT code, 2 runs (81 atoms): 113 to 165 s each on 8 vCPUs (AMD EPYC).", "r²SCAN single point, with a search for lower electronic states, in the DFT code, 2 runs (168 atoms): 44 to 45 s each on one H100.", "r²SCAN single point, with a search for lower electronic states, in the DFT code, 6 runs (168 atoms): 413 to 1,120 s each on 16 vCPUs (AMD EPYC, AMD EPYC 9755, Intel Xeon).", "PBEsol single point, with a search for lower electronic states, in the DFT code, 3 runs (168 atoms): 272 to 1,357 s each on 16 vCPUs (AMD EPYC, Intel Xeon).", "PBEsol single point, with a search for lower electronic states, in the DFT code, 2 runs (168 atoms): 26 to 46 s each on one H200.", "RPBE single point, with a search for lower electronic states, in the DFT code, 3 runs (168 atoms): 291 to 763 s each on 16 vCPUs (AMD EPYC, Intel Xeon).", "RPBE single point, with a search for lower electronic states, in the DFT code (168 atoms): 21 s on one H200.", "RPBE single point, with a search for lower electronic states, in the DFT code (168 atoms): 27 s on one H100."]}